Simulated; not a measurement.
{"formula": "Ca5(BO3)3F", "space_group": "Cm", "property": "an insulator's optical gap, which is its quasiparticle gap less the exciton's binding", "method": {"name": "G₀W₀ with the Bethe–Salpeter equation, starting from the crystal as relaxed in r²SCAN", "program": "dft", "as_run": ["Optical gap by G₀W₀ and the Bethe–Salpeter equation, in the DFT code, from r²SCAN's states on its structure from r²SCAN. Spin–orbit coupling, phonons and the ions' screening are left out."], "by_quantity": ["optical gap: G₀W₀ and the Bethe–Salpeter equation, for the lowest exciton, which may be dark or indirect"], "in_general": "The lowest singlet exciton's binding energy is taken off G₀W₀'s gap from r²SCAN, which copper can make 1 eV too low. Spin–orbit coupling, phonons and the ions' screening are left out. The result missed 45 measured optical gaps above 3 eV by 0.4 eV on average, against HSE06's 0.8. It was 0.3 eV too high in d⁰ and f⁰ oxides under 5 eV, probably partly because our basis is incomplete, and averaged 0.3 too low above 5 eV. The DFT code calculates the quasiparticle levels and solves the equation. Our own scripts extrapolate both in k-points and basis, subtract the binding from the gap, and use the Wannier–Mott formula for an exciton that is too wide.", "caveats": ["No parameter was fitted to measurement, but r²SCAN is G₀W₀'s usual start here because it came nearest to measured gaps in tests, which may have included this crystal."]}, "notes": ["Optical gap by G₀W₀ and the Bethe–Salpeter equation, in the DFT code, from r²SCAN's states on its structure from r²SCAN. Spin–orbit coupling, phonons and the ions' screening are left out."], "structure": {"cell": {"a": 8.122, "b": 16.041, "c": 3.534, "beta": 100.77}, "sites": [["Ca", "2a", 0, 0, 0], ["Ca", "4b", 0.112, 0.3824, 0.2933], ["Ca", "4b", 0.235, 0.1783, 0.6357], ["B", "2a", 0.3542, 0, 0.6758], ["B", "4b", 0.4194, 0.304, 0.0495], ["O", "2a", 0.1822, 0, 0.5869], ["O", "4b", 0.0569, 0.1453, 0.06], ["O", "4b", 0.2639, 0.3272, 0.8476], ["O", "4b", 0.4321, 0.2282, 0.2368], ["O", "4b", 0.4413, 0.0742, 0.7212], ["F", "2a", 0.7952, 0, 0.3928]], "relaxed_in": "r²SCAN", "starting_structure": "a measured one from the Crystallography Open Database"}, "values": {"optical_gap_by_G₀W₀_and_the_Bethe–Salpeter_equation_in_eV": 6.48, "energy_of_the_lowest_direct_exciton_by_G₀W₀_and_the_Bethe–Salpeter_equation_in_eV": 6.48, "excess_of_the_least_direct_gap_over_the_band_gap_by_G₀W₀_before_the_exciton_in_eV": 0, "binding_energy_of_the_exciton_that_the_optical_gap_counts_in_eV": 0.84, "band_gap_by_G₀W₀_before_the_exciton_in_eV": 7.32, "is_found_to_have_a_dark_or_weak_lowest_exciton_with_no_bright_line_within_0.4_eV_(counted_as_no_if_its_brightness_isn't_calculated)": true}, "notes_on_the_results": {"notes": ["Band gap by G₀W₀: 7.32 eV, direct, at Γ. Other k-points, in another valley or along a flat band, lie so near an edge in energy that whether the gap is direct is too close to tell. Taken at face value, the valence band is 0.04 eV lower at a point near k = (0.33, 0, −0.2) than at Γ. Here k is in the reciprocal axes of the conventional cell.", "On r²SCAN's bands, all moved by one shift, the equation binds the lowest singlet exciton by 1.02 eV below the least direct gap, with an electronic permittivity of 2.60 in the random-phase approximation, after numerical corrections to the 0.97 and 0.97 eV that meshes of 54 and 81 k-points give. On G₀W₀'s own levels, by a run on a coarse mesh, that becomes 0.84 eV.", "The lowest singlet is dark, with an oscillator strength of only about 0.001 per nm³. It sets the optical gap all the same, since it can still absorb a little, by itself or with a phonon. The first bright line lies about 675 meV above it.", "Optical gap: 6.48 eV, with a numerical error of about 0.12 eV."], "on_the_method": {"uncertainty_of_the_calculation": {"optical gap": "0.12 eV"}}}, "run_times": {"this_calculation": ["G₀W₀@r²SCAN quasiparticle energies with their ground state, 4 runs (18 atoms): from 8 s (3 k-points, 574 bands, 100 eV screening cutoff) to 39 s (3 k-points, 1,148 bands, 165 eV screening cutoff) on 4 vCPUs (AMD EPYC), summing to 1.7 min.", "G₀W₀@r²SCAN quasiparticle energies with their ground state, 2 runs (18 atoms): 24 s (24 k-points, 574 bands, 100 eV screening cutoff) and 49 s (3 k-points, 2,213 bands, 260 eV screening cutoff) on 16 vCPUs.", "r²SCAN single point with band energies (18 atoms, 48 k-points, bands at 10 k-points): 13 s on 4 vCPUs (AMD EPYC).", "r²SCAN single point with band energies, 2 runs (18 atoms, 192 k-points): 10 s (bands at 22 k-points) and 15 s (bands at 53 k-points) on 16 vCPUs (AMD EPYC).", "r²SCAN DFPT permittivity and Born charges with their ground state (18 atoms, 63 k-points): 66 s on 16 vCPUs (AMD EPYC).", "BSE@r²SCAN singlet and triplet excitons with their ground state and RPA screening, 5 runs (18 atoms): from 21 s (24 k-points, 15 valence and 9 conduction bands, 182 empty bands in the screening, 50 eV screening cutoff) to 6.1 min (54 k-points, 15 valence and 9 conduction bands, 182 empty bands in the screening, 50 eV screening cutoff) on 16 vCPUs, summing to 13 min.", "BSE@G₀W₀@r²SCAN singlet exciton with its quasiparticle energies and ground state (18 atoms, 54 k-points, 15 valence and 9 conduction bands, 514 empty bands in the screening, 100 eV screening cutoff): 23 min on 16 vCPUs (Intel Xeon).", "Together these used 11 vCPU-hours."]}}